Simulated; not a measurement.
{"formula": "LaVO3", "space_group": "Imma", "property": "effective masses", "method": {"name": "r²SCAN+U without spin–orbit coupling or phonons, as the bare bands' conductivity masses, averaged over each edge's carriers at 300 K", "program": "The DFT code and BoltzTraP2 26.3.1"}, "notes": ["A carrier's mass is the harmonic mean over directions.", "The distance to the next band is the least at one k-point, among the states within 0.1 eV of the edge.", "The moments are held in their order, which a real crystal may have lost at 300 K. Another order, even of nearly the same energy, can halve or double a heavy mass.", "Values are capped at 50 mₑ. A heavier mass is only rough, and the interpolation's noise can make it far too light.", "These masses can depend strongly on the U, and with the same U two codes differed by a quarter in one of our tests. Real carriers in such a crystal may hop as small polarons, which are left out.", "The remaining notes are on the crystal's structure and ground state.", "In our tests on oxides, the gap in r²SCAN with a U missed measured ones by 0.5 eV on average, and was about as often too wide as too narrow.", "r²SCAN+U can choose the wrong magnetic order, or give one to a crystal that really has none.", "With a U, an order of the d orbitals can distort a crystal far more than it really does."], "caution": "Some of these results are doubtful; see the notes after them.", "values": {"electron_mass_mₑ": 3.3, "electron_masses_by_direction_mₑ": {"along c": 1.9, "along a": 2.7, "along b": "over 50"}, "electron_density_of_states_mass_mₑ": 7.0, "effective_density_of_conduction_states_at_300_K_per_cm3": 4.6e+20, "distance_to_the_next_conduction_band_of_its_spin_eV": 0.0, "hole_mass_mₑ": 5.9, "hole_masses_by_direction_mₑ": {"along c": 3.3, "along a": 5.5, "along b": 46}, "hole_density_of_states_mass_mₑ": 13, "effective_density_of_valence_states_at_300_K_per_cm3": 1.2e+21, "distance_to_the_next_valence_band_of_its_spin_eV": 0.0}, "measured": ["Measured on LaVO3 (Pnma): hole mass 17 m_e (polycrystal, from transport data)."], "structure": {"cell": {"a": 5.458, "b": 7.947, "c": 5.582}, "sites": [["La", "4e", 0, 0.25, 0.4954], ["V", "4a", 0, 0, 0], ["O", "4e", 0, 0.25, 0.9188], ["O", "8g", 0.25, 0.0452, 0.25]], "relaxed_in": "r²SCAN+U (U = 1 eV on V)", "starting_structure": "a calculated one from the Open Quantum Materials Database"}, "ground_state": {"method": "r²SCAN+U", "program": "dft", "energy_above_hull_meV_per_atom": 0, "magnetic_order": "antiferromagnetic"}, "notes_on_the_results": {"notes": ["Electrons: 1.93 mₑ along c, 2.67 along a and 84 along b, with a harmonic mean of 3.32. Their density-of-states mass, with all bands and valleys, is 6.95 mₑ. At the edge's own wavevector, the next band of its spin lies 0.22 eV higher. Among the states within 0.1 eV of the edge, that vertical distance falls to zero.", "The gap of these bands, 1.17 eV, is well under HSE06's, 2.70, but HSE06 can overstate the gaps of such compounds, so either may be the nearer.", "The magnetic cell is twice as large as the crystal's primitive cell. That folds the bands, so the next band can be the same one, brought from another wavevector.", "The remaining notes are on the crystal's structure and ground state.", "The crystal's relaxation began in space group R-3c with 10 atoms in the primitive cell, and didn't keep that symmetry.", "The lowest calculated mixture of competing phases rests on the fitted energy of V, with which that metal's compounds are usually off by 0.1 eV for each of its atoms, and seldom by over 0.3. Alloys and other metal-rich compounds of V are left out in r²SCAN+U, and one of them might lower the mixture."], "on_the_method": {"known_error": "We have no test on magnets or on bands as narrow as its electrons' and holes', whose masses depend strongly on the functional and the U, and whose real carriers often hop as small polarons."}}, "run_times": {"this_property": ["r²SCAN+U single point with band energies, 7 runs (20 atoms, 150 k-points, spin-polarised): from 9 s (bands at 2 k-points) to 41 s (bands at 320 k-points) on 16 vCPUs (AMD EPYC), summing to 3.1 min.", "BoltzTraP2, band interpolation and Boltzmann transport (20 atoms, 12 bands, 804 irreducible k-points): 19 s on 4 vCPUs (AMD EPYC).", "Together these used 51 vCPU-minutes."]}}